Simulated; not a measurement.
{"formula": "Y2Pd3AuGe4", "space_group": "P-4m2", "property": "plasma frequency and Fermi velocity", "method": {"name": "r²SCAN", "program": "The DFT code and BoltzTraP2 26.3.1", "known_error": "In our tests on 28 metals, its plasma frequencies missed the measured ones by 13% in the median and were mostly too high, most of all in the magnets Fe and FeSn, at 1.7 and 2.6 times the measured."}, "notes": ["BoltzTraP2 interpolated the bands from 702 irreducible k-points. The sums over the Fermi surface are at 300 K, without spin–orbit coupling. The plasma frequency is Drude's, unscreened. All electrons are taken to have one mean free path λ, which isn't calculated. Correlations that make electrons heavier are left out."], "structure": {"cell": {"a": 4.249, "c": 10.333}, "sites": [["Y", "2g", 0, 0.5, 0.2492], ["Pd", "1a", 0, 0, 0], ["Pd", "2g", 0, 0.5, 0.6273], ["Au", "1b", 0.5, 0.5, 0], ["Ge", "1c", 0.5, 0.5, 0.5], ["Ge", "1d", 0, 0, 0.5], ["Ge", "2g", 0, 0.5, 0.8597]], "relaxed_in": "r²SCAN", "starting_structure": "a calculated one from the Alexandria database"}, "values": {"plasma_frequency_eV": 5.18, "rms_fermi_velocity_1e5_m_per_s": 7.17, "resistivity_times_mean_free_path_1e-16_ohm_m2": 13.7, "lowest_plasma_frequency_eV": 4.73, "highest_plasma_frequency_eV": 5.38, "resistivity_times_mean_free_path_along_best_axis_1e-16_ohm_m2": 12.6, "resistivity_times_mean_free_path_along_worst_axis_1e-16_ohm_m2": 16.4}, "ground_state": {"method": "r²SCAN", "program": "dft", "energy_above_hull_meV_per_atom": 45, "magnetic_order": "none"}, "notes_on_the_results": {"notes": ["The plasma frequency is 5.38 eV in the ab plane and 4.73 along c, with a root mean square of 5.18. On their own k-mesh, these sums have 0.37 states per eV and atom at the Fermi level.", "The resistivity times λ is 12.6 × 10⁻¹⁶ Ω m² in the ab plane and 16.4 along c, with a harmonic mean of 13.7."]}, "run_times": {"this_property": ["r²SCAN single point with band energies (10 atoms, 256 k-points, bands at 50 k-points): 26 s on 4 vCPUs (AMD EPYC).", "r²SCAN single point with band energies, 6 runs (10 atoms, 256 k-points): from 14 s (bands at 126 k-points) to 34 s (bands at 320 k-points) on 16 vCPUs (AMD EPYC), summing to 2.7 min.", "BoltzTraP2, band interpolation and Boltzmann transport, 4 runs (10 atoms, 6 bands): from 6 s (126 irreducible k-points) to 10 s (702 irreducible k-points) on 4 vCPUs, summing to 30 s.", "Together these used 46 vCPU-minutes."]}}